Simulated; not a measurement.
{"formula": "Pb3(AsO4)Br3", "space_group": "R3m", "property": "relaxed structure and formation energy", "method": {"name": "r²SCAN+rVV10", "program": "dft"}, "notes": ["A learned potential took the relaxation's first steps, and DFT finished it. No distortion of lower symmetry was looked for, except any that an order of spins or orbitals brings, so the crystal may be unstable against one.", "The values with spin–orbit coupling rest on a further run, with no atom moved. All the others leave it out. In our tests on four compounds of Pb, formation energies lay 0.12 eV per atom below measured enthalpies on average without the coupling, and 0.03 below with it.", "The hull is built from a list of measured and predicted phases of these elements, in the same method. Most of those were relaxed by a learned potential and then loosely by DFT, which in a few left the potential's cell as it was.", "Without spin–orbit coupling, which lowers free atoms of Tl, Pb, Bi and Po, the cohesive energy is too high.", "A label such as O1 counts that element's sites, in the structure's order.", "Our list of phases has no other structure of this formula, so none was compared.", "The gap in r²SCAN+rVV10 is typically 20 to 30% too narrow, by our tests.", "With spin–orbit coupling a gap in r²SCAN+rVV10 is usually too narrow, so it needn't be nearer the real one than the gap without."], "structure": {"cell": {"a": 14.531, "c": 4.674}, "sites": [["Pb", "9b", 0.1004, 0.8996, 0], ["As", "3a", 0, 0, 0.4568], ["O", "3a", 0, 0, 0.0863], ["O", "9b", 0.065, 0.935, 0.5401], ["Br", "9b", 0.1984, 0.8016, 0.5953]], "relaxed_in": "r²SCAN+rVV10", "before_relaxation": {"source": "a calculated one, made by putting other elements into a structure from the Materials Project or the Crystallography Open Database and relaxing it with the learned potential PET-OMat", "space_group": "R3m", "cell": {"a": 14.862, "c": 4.832}, "sites": [["Pb", "9b", 0.0987, 0.9013, 0], ["As", "3a", 0, 0, 0.4654], ["O", "3a", 0, 0, 0.0999], ["O", "9b", 0.0648, 0.9352, 0.548], ["Br", "9b", 0.1987, 0.8013, 0.6269]]}}, "values": {"formation_energy_eV_per_atom": -1.292, "energy_above_hull_meV_per_atom": 37, "cohesive_energy_eV_per_atom": 3.86, "band_gap_eV": 3.92, "gap_is_direct": false, "least_direct_gap_eV": 4.04, "density_g_per_cm3": 5.83, "volume_Å3_per_atom": 25.9, "magnetic_order": "none", "formation_energy_with_spin_orbit_eV_per_atom": -1.206, "band_gap_with_spin_orbit_eV": 3.25, "least_direct_gap_with_spin_orbit_eV": 3.31, "dimensions_of_bonding": 3, "is_polar": true, "nearest_neighbours_Å": {"As–O": 1.68, "Pb–O": 2.33, "Pb–Br": 3.07}, "neighbours": {"Pb": "3 O (1 at 2.33, 1 at 2.56 and 1 at 2.68 Å) and 3 Br (2 at 3.07 and 1 at 3.11 Å) [1 more Br at 3.72 Å]", "As": "4 O (3 at 1.68 and 1 at 1.73 Å) [AsO₄ tetrahedron, angles 103 to 115°]", "O1": "1 As at 1.73 Å and 3 Pb at 2.56 Å", "O2": "1 As at 1.68 Å and 2 Pb at 2.33 and 2.68 Å", "Br": "3 Pb (2 at 3.07 and 1 at 3.11 Å)"}, "shortest_distances_of_other_pairs_Å": {"Pb–As": 3.31}, "lowest_mixture_of_other_formulas": [{"formula": "Pb5(AsO4)3Br", "space_group": "P6_3/m", "share_of_atoms": 0.636, "formation_energy_eV_per_atom": -1.485, "structure_is_from": "the Materials Project"}, {"formula": "PbBr2", "space_group": "Pnma", "share_of_atoms": 0.364, "formation_energy_eV_per_atom": -1.055, "structure_is_from": "the Materials Project"}], "energy_above_that_mixture_meV_per_atom": 37}, "notes_on_the_results": {"notes": ["Through its 3 O and 3 Br, Pb shares edges with 2 Pb and 1 As, and corners with 6 Pb (Pb–O/Br–Pb 119 to 138°) and 1 As. Through its 4 O, As shares edges with 3 Pb, and corners with 3 Pb.", "The formation energy is relative to fcc Pb, grey As, O₂ molecules and solid Br₂.", "No moments survive from a start with parallel spins.", "The band gap is indirect, from a point near k = (0, 0.25, 0.45) to the zone-boundary point k = (0.5, 0.5, 0). The least direct gap lies at the zone-boundary point k = (0, 1, 0.5). Here k is in the reciprocal axes of the conventional cell."], "on_the_method": {"known_error": "On compounds with a large volume per atom in our tests, it missed measured formation enthalpies by 0.06 eV per atom and volumes by 1.7% on average. Its competing phases and elements may have used any of our builds. Put on one zero, their energies agreed within 0.13 meV per atom in nine of ten, but about one magnetic run in fifty ended in another state."}}, "run_times": {"relaxation_and_ground_state": ["r²SCAN+rVV10 single point, 3 runs (11 atoms): from 10 s (28 k-points) to 28 s (160 k-points) on 4 vCPUs (Intel Xeon), summing to 65 s.", "r²SCAN+rVV10 relaxation (11 atoms, 45 k-points, 7 steps): 34 s on 4 vCPUs (Intel Xeon).", "r²SCAN+rVV10 single point with band energies, 2 runs (11 atoms, 45 k-points): 9 s (bands at 53 k-points) and 14 s (bands at 56 k-points) on 16 vCPUs (Intel Xeon).", "r²SCAN+rVV10 single point with band energies (11 atoms, 45 k-points, bands at 41 k-points): 30 s on 4 vCPUs (Intel Xeon).", "r²SCAN+rVV10+SOC single point with band energies, 2 runs (11 atoms, 28 k-points): 10 s (bands at 9 k-points) and 15 s (with a search for the band edges over many further k-points) on 16 vCPUs (Intel Xeon).", "Together these used 21 vCPU-minutes."]}}